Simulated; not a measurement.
{"formula": "As2Se3", "space_group": "P2_1/c", "property": "a dopant's or impurity's charge states, levels and formation energy", "of": {"defect": "Ir on As's site", "site": ["As", "4e", 0.108, 0.1757, 0.4892]}, "series": ["Guests on As's site in As2Se3 (P2_1/c)", "Ir on As's site in different crystals"], "results": {"r²SCAN+rVV10": {"method": {"name": "r²SCAN+rVV10 supercell at one k-point, searched from several starting structures in PBEsol, corrected for its size, and set against HSE06's band edges, with the energies of the states that are stable or nearly so from a larger supercell of 120 atoms at four k-points", "program": "VASP 6.6.1 for the supercells and the alignment of the band edges, and our DFT code for the host's permittivities, gap in HSE06 and competing phases, with our own scripts for the search, the relaxations and the size correction", "known_error": "As it's run here, against 33 measured levels of 4d and 5d metals on a site (21 in Si or Ge), this method was 0.18 eV off on average, or 14% of the gap (35% at worst), and mostly too high, where guessing mid-gap is 26% off. Any that it didn't find in the gap (5) count as at its edge. That passed our mark. The tests of the method as it's run here weren't blind: the calculation, and our rules for which values count, were refined after results on those cases had been seen, though nothing was fitted to them. Localised holes have come out as much as 0.8 eV too deep, which for Zn in Ga₂O₃ was 108% of the measured depth. Formation energies were checked only for 8 interstitial 3d metals in Si, and were 0.43 eV (16%) from measured ones on average, and mostly too low.", "formation_energies": "They are VASP's, all raised by 0.06 eV, which is our DFT code's difference from it on single points at a charge of 0, each with its own elements. That is because VASP's PAW files here are lighter."}, "values": {"host_band_gap_in_HSE06_eV": 2.0, "stable_charges": [1, 0, -2, -3], "further_charges_may_be_stable": true, "transition_levels": [{"charges": "+1/0", "rests_on": "the carrier's orbital in the distorted cell without it, which avoids self-interaction", "above_valence_band_eV": 0.27, "below_conduction_band_eV": 1.72, "kind": "hole localised at the defect"}, {"charges": "0/-2", "above_valence_band_eV": 1.36, "below_conduction_band_eV": 0.64}, {"charges": "-2/-3", "above_valence_band_eV": 1.71, "below_conduction_band_eV": 0.28}], "formation_energy_with_fermi_level_at_valence_band_top_eV": {"+4": 3.21, "+3": 2.71, "+2": 2.27, "+1": 2.26, "0": 2.54, "-1": 3.99, "-2": 5.26, "-3": 6.97}, "formation_energy_with_fermi_level_in_mid_gap_eV": 2.54, "growth_for_these_energies": {"favours_the_defect": "most", "chemical_potentials_from_elements_at_0_K_eV": {"Ir": -1.55, "As": -0.32}, "in_equilibrium_with": ["solid Ir₃AsSe₇ (structure from our own calculations)", "solid IrAsSe from OQMD"]}, "unpaired_electrons": {"+1": 1, "0": 0, "-2": 0, "-3": 1}}, "bader_charges": {"method": "Bader's partition of r²SCAN+rVV10's density in our DFT code, on VASP's structures and spins, in units of e. They are usually much smaller than formal charges.", "by_the_cell's_charge": {"0": {"guest": 0.19, "atom_that_it_replaces": 0.53, "nearest_neighbours": [{"element": "As", "count": 1, "mean_charge": 0.48, "in_the_perfect_crystal": 0.53}, {"element": "Se", "count": 5, "mean_charge": -0.28, "in_the_perfect_crystal": -0.36}]}, "−2": {"guest": 0.02, "atom_that_it_replaces": 0.53, "nearest_neighbours": [{"element": "As", "count": 2, "mean_charge": 0.46, "in_the_perfect_crystal": 0.54}, {"element": "Se", "count": 4, "mean_charge": -0.34, "in_the_perfect_crystal": -0.37}]}, "−3": {"guest": -0.04, "atom_that_it_replaces": 0.53, "nearest_neighbours": [{"element": "As", "count": 2, "mean_charge": 0.43, "in_the_perfect_crystal": 0.54}, {"element": "Se", "count": 4, "mean_charge": -0.36, "in_the_perfect_crystal": -0.37}]}}}, "second_code": {"method": "Our DFT code repeated the stable states in r²SCAN+rVV10 as single points on VASP's structures and spins, with its own PAW files and its own energies of the elements. It then searched each for a lower electronic state, with the spin free and the atoms held. The structures, the band edges, any change in a larger supercell and any hydrogen-like estimate are taken from the first calculation, so those aren't checked. For a localised carrier only the closed shell at its structure was repeated, since its energy is taken from that.", "levels_above_valence_band": {"(+1/0)": {"VASP_eV": 0.27, "dft_eV": 0.28, "difference_as_percent_of_the_gap": 0.2}, "(0/−2)": {"VASP_eV": 1.36, "dft_eV": 1.38, "difference_as_percent_of_the_gap": 0.7}, "(−2/−3)": {"VASP_eV": 1.71, "dft_eV": 1.72, "difference_as_percent_of_the_gap": 0.6}}, "formation_energy_from_the_elements_in_mid_gap": {"VASP_eV": 1.25, "dft_eV": 1.3, "difference_as_percent": 4.4}, "search_by_charge": {"0": "It found no state more than 0.05 eV lower.", "−2": "It found no state more than 0.05 eV lower.", "−3": "It found no state more than 0.05 eV lower."}}, "g0w0": {"method": "Our DFT code ran G₀W₀ from r²SCAN, without spin–orbit coupling, on the host's own cell, with a k-mesh of 4×2×2, and on the defect's closed shells, with the supercell's 60 sites and one k-point. A closed shell's quasiparticle gives the level with the atoms held, and our own code corrects that for the cell's size, taking its charge as a point. VASP's energy of the relaxation that follows is added where an electron leaves, and subtracted where one arrives. A level that takes several electrons at once is the mean of its steps. These levels weren't converged in the cell's size or checked against measurements, and a d or f level can depend strongly on the functional from which G₀W₀ starts.", "host's_gap_eV": 2.13, "levels": {"(0/−2)": {"r²SCAN+rVV10's_level_as_percent_of_HSE06's_gap": 68, "G₀W₀'s_level_above_its_valence_band_eV": 1.51, "as_percent_of_its_gap": 71, "steps": [{"from_charge": 0, "to_charge": -1, "G₀W₀'s_level_with_the_atoms_held_eV": 1.88, "r²SCAN+rVV10's_relaxation_energy_eV": 0.34, "change_in_a_larger_supercell_eV": 0.07}, {"from_charge": -2, "to_charge": -1, "G₀W₀'s_level_with_the_atoms_held_eV": 1.07, "r²SCAN+rVV10's_relaxation_energy_eV": 0.56, "change_in_a_larger_supercell_eV": -0.22}]}, "(−2/−3)": {"r²SCAN+rVV10's_level_as_percent_of_HSE06's_gap": 86, "G₀W₀'s_level_above_its_valence_band_eV": 1.91, "as_percent_of_its_gap": 89, "steps": [{"from_charge": -2, "to_charge": -3, "G₀W₀'s_level_with_the_atoms_held_eV": 2.34, "r²SCAN+rVV10's_relaxation_energy_eV": 0.54, "change_in_a_larger_supercell_eV": 0.11}]}}}}, "HSE06": {"method": {"name": "HSE06 supercell at one k-point, with the atoms relaxed from where r²SCAN+rVV10 left them after a search in PBEsol, and corrected for its size, with r²SCAN+rVV10's changes of energy in a larger supercell of 120 atoms at four k-points", "program": "Our DFT code, after the semilocal runs in VASP 6.6.1, with our own scripts for the search, the relaxations and the size correction", "known_error": "As it's run here, against 33 measured levels of 4d and 5d metals on a site (21 in Si or Ge), this method was 0.12 eV off on average, or 10% of the gap (32% at worst), and mostly too high, where guessing mid-gap is 26% off. Any that it didn't find in the gap (6) count as at its edge. That passed our mark. The tests of the method as it's run here weren't blind: the calculation, and our rules for which values count, were refined after results on those cases had been seen, though nothing was fitted to them. It usually binds a localised hole less deeply than the study in r²SCAN does."}, "values": {"host_band_gap_eV": 2.04, "stable_charges": [2, 1, 0, -2, -3], "further_charges_may_be_stable": true, "transition_levels": [{"charges": "+2/+1", "above_valence_band_eV": 0.15, "below_conduction_band_eV": 1.89}, {"charges": "+1/0", "above_valence_band_eV": 0.21, "below_conduction_band_eV": 1.83}, {"charges": "0/-2", "above_valence_band_eV": 1.49, "below_conduction_band_eV": 0.55}, {"charges": "-2/-3", "above_valence_band_eV": 1.93, "below_conduction_band_eV": 0.1}]}}, "DD-RSH-CAM": {"method": {"name": "DD-RSH-CAM supercell at one k-point, with the atoms relaxed from where r²SCAN+rVV10 left them after a search in PBEsol, and corrected for its size, with r²SCAN+rVV10's changes of energy in a larger supercell of 120 atoms at four k-points", "program": "Our DFT code, after the semilocal runs in VASP 6.6.1, with our own scripts for the search, the relaxations and the size correction", "known_error": "As it's run here, against 31 measured levels of 4d and 5d metals on a site (21 in Si or Ge), this method was 0.17 eV off on average, or 13% of the gap (32% at worst), and mostly too high, where guessing mid-gap is 25% off. Any that it didn't find in the gap (6) count as at its edge. That passed our mark. It gave no value for 2 more. The tests of the method as it's run here weren't blind: the calculation, and our rules for which values count, were refined after results on those cases had been seen, though nothing was fitted to them. Localised holes have come out over 1 eV too deep, which for Li in MgO is over 150% of the measured depth."}, "values": {"host_band_gap_eV": 2.16, "stable_charges": [2, 1, 0, -2, -3], "further_charges_may_be_stable": true, "transition_levels": [{"charges": "+2/+1", "above_valence_band_eV": 0.21, "below_conduction_band_eV": 1.95}, {"charges": "+1/0", "above_valence_band_eV": 0.26, "below_conduction_band_eV": 1.89}, {"charges": "0/-2", "above_valence_band_eV": 1.58, "below_conduction_band_eV": 0.57}, {"charges": "-2/-3", "above_valence_band_eV": 2.01, "below_conduction_band_eV": 0.14}]}}}, "formation_energy_from_the_elements_in_mid_gap": {"about": "The guest comes from its element at 0 K, and any atom that it replaces returns to its own, so no compound limits their chemical potentials. The Fermi level is in the middle of HSE06's gap, and each method has its own lowest charge there. The elements have r²SCAN's structures and magnetic orders in each method, but for weak moments and moves worth under 0.05 eV, and any change that r²SCAN found in a larger supercell is added in each. Unless it's noted otherwise, the r²SCAN and rev-vdW-DF2 values are VASP's, shifted by our DFT code's difference from it on single points in r²SCAN. The HSE06 value comes from the same code and supercells as its levels, with no dispersion forces. The rev-vdW-DF2 value comes from single points in VASP on r²SCAN's structures and spins, at each charge within 0.5 eV of the lowest in r²SCAN. HSE06's and rev-vdW-DF2's formation energies haven't been checked against measurements. HSE06's value rests on elemental Ir, and a hybrid is poorly suited to a metal with partly filled d bands.", "r²SCAN+rVV10": {"program": "VASP, shifted towards our DFT code", "charge": 0, "energy_eV": 1.3}, "HSE06": {"program": "our DFT code", "charge": 0, "energy_eV": 0.86, "by_charge_with_fermi_level_at_valence_band_top_eV": {"+2": 0.5, "+1": 0.65, "0": 0.86, "−2": 3.83, "−3": 5.77}}, "rev-vdW-DF2": {"program": "VASP, shifted towards our DFT code", "charge": 0, "energy_eV": 1.2}, "agreement": {"on_the_sign": "they agree", "spread_eV": 0.44, "spread_as_percent_of_the_mean_size": 39}}, "explaining_quantities": {"about": "These are for the first supercell, and the charges that came out stable, except those whose energy is only an estimate. Each functional relaxes from the last one's structure, and stops once it's predicted to gain under 8 meV more (16 in r²SCAN, after its first step), so distances may be a few hundredths of an Å off its own minimum, or still the last one's. One k-point can split bonds that should be equal, by as much as 6% for a soft centre in a narrow gap, and so a splitting of that size doesn't show a real distortion. A guest's move off its site may be false too. Orbitals are Kohn–Sham ones at the supercell's one k-point, which misses the band edges, and count from that functional's own valence-band top with no correction for the cell's charge, so they aren't transition levels. The nearest atoms needn't all be bonded.", "host_band_edges_on_r²SCAN+rVV10's_structure_with_the_mean_potentials_aligned": {"r²SCAN+rVV10": {"valence_band_top_eV": 0.0, "conduction_band_bottom_eV": 1.48}, "HSE06": {"valence_band_top_eV": -0.25, "conduction_band_bottom_eV": 1.75}}, "host_static_permittivity_in_r²SCAN_principal_values": [7.4, 12.0, 14.9], "r²SCAN+rVV10": {"moments_and_shares": "within VASP's atomic spheres", "nearest_atoms_of_the_replaced_atom_Å": {"Se": [2.4, 2.44, 2.46]}, "by_charge": {"+1": {"nearest_atoms_Å": {"Se": [2.36, 2.44, 2.48, 2.51], "As": [2.83]}, "guest_off_its_site_Å": 0.66, "largest_move_of_a_host_atom_Å": 0.67, "percent_of_the_trapped_carrier_on_the_guest": 38}, "0": {"nearest_atoms_Å": {"Se": [2.46, 2.46, 2.49, 2.52, 2.76], "As": [2.64]}, "guest_off_its_site_Å": 0.7, "largest_move_of_a_host_atom_Å": 0.83, "the_cell's_moment_μB": 0, "highest_filled_orbital": {"eV": 0.07, "percent_on_the_guest": 23}, "lowest_empty_orbital": {"eV": 1.3, "percent_on_the_guest": 25}}, "-2": {"nearest_atoms_Å": {"As": [2.42, 2.64], "Se": [2.45, 2.55, 2.56, 2.58]}, "guest_off_its_site_Å": 1.28, "largest_move_of_a_host_atom_Å": 1.09, "the_cell's_moment_μB": 0, "highest_filled_orbital": {"eV": 0.41, "percent_on_the_guest": 17}, "lowest_empty_orbital": {"eV": 1.23, "percent_on_the_guest": 22}}, "-3": {"nearest_atoms_Å": {"As": [2.38, 2.56], "Se": [2.43, 2.57, 2.58, 2.63]}, "guest_off_its_site_Å": 1.31, "largest_move_of_a_host_atom_Å": 1.1, "the_cell's_moment_μB": 1, "moment_on_the_guest_μB": 0.11, "highest_filled_orbital": {"eV": 0.52, "percent_on_the_guest": 14}, "lowest_empty_orbital": {"eV": 0.85, "percent_on_the_guest": 18}}}}, "HSE06": {"moments_and_shares": "Hirshfeld's and Voronoi's, in our DFT code", "nearest_atoms_of_the_replaced_atom_Å": {"Se": [2.38, 2.42, 2.44]}, "by_charge": {"+2": {"nearest_atoms_Å": {"Se": [2.43, 2.48, 2.48, 2.5, 2.77], "As": [2.5]}, "guest_off_its_site_Å": 0.91, "largest_move_of_a_host_atom_Å": 1.58, "the_cell's_moment_μB": 0, "highest_filled_orbital": {"eV": 0.08, "percent_on_the_guest": 5}, "lowest_empty_orbital": {"eV": 1.3, "percent_on_the_guest": 3}}, "+1": {"nearest_atoms_Å": {"Se": [2.4, 2.45, 2.49, 2.49, 2.73], "As": [2.59]}, "guest_off_its_site_Å": 0.81, "largest_move_of_a_host_atom_Å": 1.21, "the_cell's_moment_μB": 1, "moment_on_the_guest_μB": 0.08, "highest_filled_orbital": {"eV": 0.01, "percent_on_the_guest": 7}, "lowest_empty_orbital": {"eV": 0.85, "percent_on_the_guest": 6}}, "0": {"nearest_atoms_Å": {"Se": [2.43, 2.46, 2.47, 2.5, 2.74], "As": [2.66]}, "guest_off_its_site_Å": 0.72, "largest_move_of_a_host_atom_Å": 0.83, "the_cell's_moment_μB": 0, "highest_filled_orbital": {"eV": 0.07, "percent_on_the_guest": 7}, "lowest_empty_orbital": {"eV": 1.95, "percent_on_the_guest": 13}}, "-2": {"nearest_atoms_Å": {"As": [2.43, 2.63], "Se": [2.45, 2.52, 2.54, 2.57]}, "guest_off_its_site_Å": 1.29, "largest_move_of_a_host_atom_Å": 1.12, "the_cell's_moment_μB": 0, "highest_filled_orbital": {"eV": 0.53, "percent_on_the_guest": 11}, "lowest_empty_orbital": {"eV": 1.93, "percent_on_the_guest": 12}}, "-3": {"nearest_atoms_Å": {"As": [2.39, 2.56], "Se": [2.42, 2.53, 2.57, 2.58]}, "guest_off_its_site_Å": 1.31, "largest_move_of_a_host_atom_Å": 1.13, "the_cell's_moment_μB": 1, "moment_on_the_guest_μB": 0.11, "highest_filled_orbital": {"eV": 0.65, "percent_on_the_guest": 9}, "lowest_empty_orbital": {"eV": 1.4, "percent_on_the_guest": 12}}}}, "DD-RSH-CAM": {"moments_and_shares": "Hirshfeld's and Voronoi's, in our DFT code", "nearest_atoms_of_the_replaced_atom_Å": {"Se": [2.38, 2.42, 2.44]}, "by_charge": {"+2": {"nearest_atoms_Å": {"Se": [2.43, 2.47, 2.47, 2.5, 2.78], "As": [2.51]}, "guest_off_its_site_Å": 0.92, "largest_move_of_a_host_atom_Å": 1.6, "the_cell's_moment_μB": 0, "highest_filled_orbital": {"eV": 0.07, "percent_on_the_guest": 4}, "lowest_empty_orbital": {"eV": 1.46, "percent_on_the_guest": 3}}, "+1": {"nearest_atoms_Å": {"Se": [2.41, 2.45, 2.48, 2.49, 2.74], "As": [2.61]}, "guest_off_its_site_Å": 0.81, "largest_move_of_a_host_atom_Å": 1.19, "the_cell's_moment_μB": 1, "moment_on_the_guest_μB": 0.07, "highest_filled_orbital": {"eV": 0.0, "percent_on_the_guest": 6}, "lowest_empty_orbital": {"eV": 0.97, "percent_on_the_guest": 5}}, "0": {"nearest_atoms_Å": {"Se": [2.42, 2.45, 2.46, 2.51, 2.76], "As": [2.69]}, "guest_off_its_site_Å": 0.71, "largest_move_of_a_host_atom_Å": 0.82, "the_cell's_moment_μB": 0, "highest_filled_orbital": {"eV": 0.05, "percent_on_the_guest": 5}, "lowest_empty_orbital": {"eV": 2.1, "percent_on_the_guest": 11}}, "-2": {"nearest_atoms_Å": {"As": [2.44, 2.64], "Se": [2.45, 2.51, 2.53, 2.56]}, "guest_off_its_site_Å": 1.29, "largest_move_of_a_host_atom_Å": 1.12, "the_cell's_moment_μB": 0, "highest_filled_orbital": {"eV": 0.53, "percent_on_the_guest": 11}, "lowest_empty_orbital": {"eV": 2.1, "percent_on_the_guest": 11}}, "-3": {"nearest_atoms_Å": {"As": [2.4, 2.56], "Se": [2.43, 2.54, 2.57, 2.58]}, "guest_off_its_site_Å": 1.31, "largest_move_of_a_host_atom_Å": 1.12, "the_cell's_moment_μB": 1, "moment_on_the_guest_μB": 0.11, "highest_filled_orbital": {"eV": 0.64, "percent_on_the_guest": 8}, "lowest_empty_orbital": {"eV": 1.56, "percent_on_the_guest": 11}}}}}, "structure": {"host": {"relaxed_in": "r²SCAN+rVV10", "relaxed_by": "our DFT code", "cell": {"a": 4.322, "b": 9.996, "c": 12.807, "beta": 109.2}, "sites": [["As", "4e", 0.108, 0.1757, 0.4892], ["As", "4e", 0.3747, 0.1973, 0.7645], ["Se", "4e", 0.1281, 0.6193, 0.5974], ["Se", "4e", 0.3178, 0.0911, 0.3468], ["Se", "4e", 0.4401, 0.702, 0.3782]], "starting_structure": "a measured one from the Crystallography Open Database"}, "defect_in_r²SCAN+rVV10": {"supercell_vectors_Å": [[0.0, 9.996, 0.0], [0.104, 0.0, 12.094], [12.967, 0.0, 0.006]], "the_16_nearest_atoms_from_the_guest_by_charge_Å": {"+1": [["Se", 1.7, -0.52, -1.55], ["Se", -0.17, 2.31, -0.77], ["Se", 1.59, 0.96, 1.63], ["Se", -1.95, -0.38, -1.53], ["As", -0.43, -2.71, 0.68], ["Se", -2.16, 1.19, 1.68], ["As", -1.65, 1.85, -2.6], ["As", 0.44, 0.21, 3.61], ["As", -3.76, 0.22, 0.1], ["As", 2.48, 1.64, -2.53], ["Se", -2.08, -2.32, 2.39], ["Se", 2.52, -2.41, 2.38], ["As", -0.36, -3.21, -2.87], ["Se", -0.27, 0.76, -4.31], ["Se", -1.72, -3.96, -1.01], ["Se", 4.01, 2.27, -0.78]], "0": [["Se", 1.76, 0.79, 1.52], ["Se", -0.04, 2.31, -0.85], ["Se", 1.78, -0.53, -1.66], ["Se", -1.87, -0.34, -1.65], ["As", -0.42, -2.53, 0.62], ["Se", -1.99, 1.17, 1.5], ["As", 0.58, 0.27, 3.53], ["As", -1.51, 1.89, -2.69], ["As", -3.68, 0.26, -0.04], ["Se", -2.09, -2.26, 2.34], ["As", 2.54, 1.61, -2.54], ["Se", 2.45, -2.37, 2.34], ["As", -0.36, -3.14, -2.95], ["Se", -1.72, -3.82, -1.05], ["Se", -0.16, 0.79, -4.41], ["Se", 4.17, 2.35, -0.9]], "-2": [["As", -1.62, -1.78, -0.22], ["Se", 1.51, -1.48, 1.25], ["Se", 1.17, 2.01, 1.05], ["Se", -0.93, 2.13, -1.08], ["Se", 1.13, -0.28, -2.3], ["As", -0.59, 1.13, 2.32], ["As", 2.84, -2.63, -0.52], ["As", 3.76, 0.88, -0.62], ["Se", -3.32, -1.47, 1.5], ["As", 1.44, 1.91, -3.26], ["Se", -0.92, -4.03, 0.54], ["Se", -3.61, 0.08, -2.24], ["As", 0.58, -3.59, 2.3], ["Se", -3.55, 2.24, 1.04], ["Se", 0.78, 0.28, 4.25], ["As", -2.49, 2.1, -2.89]], "-3": [["As", -1.71, -1.62, -0.33], ["Se", 1.45, -1.54, 1.2], ["As", -0.6, 1.12, 2.23], ["Se", -0.98, 2.09, -1.12], ["Se", 1.1, -0.32, -2.31], ["Se", 1.15, 2.14, 1.02], ["As", 3.67, 0.85, -0.67], ["As", 2.8, -2.67, -0.58], ["Se", -3.4, -1.43, 1.47], ["As", 1.38, 1.87, -3.3], ["Se", -1.07, -3.95, 0.42], ["Se", 0.77, 0.25, 4.17], ["As", 0.45, -3.66, 2.19], ["Se", -3.62, 2.15, 0.99], ["Se", -3.68, -0.03, -2.29], ["As", -2.55, 1.99, -2.93]]}}}, "notes": {"on all the methods": ["Charges from +4 to −3 were calculated, in a supercell of 60 atoms whose images lie 10.0 Å apart. There, at one mean-value k-point, away from Γ, VASP relaxed 169 defect structures with PBEsol, and then, with r²SCAN+rVV10, the best at each charge that the defect held. A relaxation stops, often at its first step in the second functional, once it is predicted to gain under 4 meV more in the first or 8 meV in the second (16 after its first step), and that gain is counted. One that runs out of steps may have up to 50 meV left. The size correction (after Kumagai and Oba) uses a static permittivity of 7.4 to 14.9 by axis. Of the structures in PBEsol, 76 began from random distortions on the reported site, at charges of +3, +2, +1, 0, −1, −2 and −3, and six of these came to no usable end. Where PBEsol left other forms near the best there, the lowest few were relaxed in r²SCAN+rVV10 too. That stage, with its finds carried to nearby charges, lowered the first supercell's own state by 0.38 eV at −2. Since the first supercell's size can decide between close structures, six more of them, at charges of +2, +1, −1 and −2, were relaxed in r²SCAN+rVV10 in a larger one too. So were three that came of relaxing a winner's structure at a nearby charge in the first supercell, at charges of 0, −1 and −3. For the charge −2 such a structure lies 0.25 eV (13% of HSE06's gap) below the earlier choice there, and 0.08 eV above it in the first supercell. It takes that one's place in both cells. For the charge −3 such a structure lies 0.84 eV (42% of HSE06's gap) below the earlier choice there, and 0.62 eV below it in the first supercell. It began from a structure that had won at −2, and takes the earlier one's place in both cells. A structure that was replaced didn't go on to the hybrids, in which it could be the lower. Each of two sites of As had its own search through the charges. The numbers here are for the site As1, on which the defect costs least in r²SCAN+rVV10, to within 0.1 eV, in mid-gap.", "The levels on the other site are only for information, and are from r²SCAN+rVV10's energies in the first supercell, counted from HSE06's valence-band top. On As2 it costs 0.10 eV less in mid-gap, and has (+1/0) at 0.35 eV; (0/−1) at 1.53 eV; (−1/−2) at 1.63 eV, though that isn't settled. On As2 the levels aren't settled, since at a charge of +4, +3, +1 and 0 a rearrangement reached the far half of the cell. Started from the same rearrangement, the perfect supercell gains nothing that matters in PBEsol, so the rearrangement is the defect's own, and reaches too far for this cell. So a lower state on another site may have been missed.", "An electron that might trap itself beside it wasn't sought.", "Only the nearest neighbours are listed, so longer bonds may be left out.", "An element's sites are numbered in the order in which the structure lists them.", "Every value leaves out spin–orbit coupling, which in r²SCAN+rVV10 hardly changes the host's gap. It is strong in the 5d shell of Ir, so any level or spin that involves that shell is less sure.", "The host was relaxed with its symmetry kept. On a coarser k-mesh that both codes took, VASP's gap with the supercell's PAW files differs from our DFT code's in HSE06 by −0.006 eV (−0.3%), and in DD-RSH-CAM by +0.011 eV (+0.5%).", "DD-RSH-CAM's share of exact exchange comes from the electronic permittivity in r²SCAN, and wasn't made self-consistent. Fitted to the screening in the random-phase approximation on r²SCAN's bands, its inverse range is 1.20 Å⁻¹.", "The search can still miss a lower structure. In 91 settled defects of a random sample, twelve further random starting structures at each charge that they held lowered the least energy at some Fermi level by over 0.1 eV in 11, in r²SCAN's first supercell. The median of those falls was 0.4 eV (17% of the gap), and the largest 1.9 eV. Counting unstable charges too, 27 of 424 states fell by over 0.1 eV. This record's values include no such further random structures.", "At a charge of −2, the stage with random starts replaced the search's earlier state, for a gain of under 0.5 eV. That earlier state may not have gone on to any larger supercell or hybrid, where it could be the lower. ", "To scale any error here, 0.1 eV is 5% of this crystal's gap in HSE06. The tests and other runs of ours that the methods' notes cite mostly used earlier builds of the programs."], "on r²SCAN+rVV10": ["Aligned by the mean electrostatic potential, HSE06's valence-band top lies 0.25 eV below r²SCAN+rVV10's, and its conduction-band bottom 0.26 eV above r²SCAN+rVV10's, whose gap is 1.48 eV with the supercell's settings. Unless it is said below, a deep level stays put while those edges move, so its depth changes by that edge's shift.", "With r²SCAN+rVV10, VASP also relaxed the states that are stable or nearly so in a larger supercell, of 120 atoms whose images lie 15.7 Å apart, and corrected them likewise. That changed their energies by 0.00 eV at +2, −0.05 eV at +1, −0.02 eV at +1 with the hole trapped, −0.02 eV at 0, +0.05 eV at −1, −0.17 eV at −2 and −0.06 eV at −3. In that cell they and the perfect crystal were last relaxed with four k-points in place of one, which by itself changed their energies by up to 0.05 eV, except that a state with a trapped or a widely spread carrier kept one, and takes that change from a state without it. The results include those changes, while the structures and the relaxation that follows a capture are the first cell's. Any other charge takes the change of the nearest one that was repeated without a trapped carrier, or of that one's earlier structure where the larger cell chose another. Counting from the valence-band top, and with the structures that the larger cell chose, the first cell alone gave (+1/0) at 0.28 eV; (0/−1) at 1.38 eV; (−1/−2) at 1.49 eV; (−2/−3) at 1.60 eV. A still larger cell might move (−2/−3) by up to as much again, either way.", "Where one more hole or electron leaves the structure and the other spins much as they were, the number of such carriers that are taken to move with their band edge grows by at most one, and beyond the stable charges it doesn't fall. ", "At the level (+1/0) the hole is localised on and around one Ir (one with 5 Se neighbours). Its energy is taken from the orbital that it empties, in the distorted cell with that orbital filled, since r²SCAN would spread it out, and moves with the valence-band top from r²SCAN to HSE06. The level (0/−2) takes more than one electron at once, but there the charge −1 lies 0.09 eV higher, so near that a negative U isn't shown.", "At a charge of 0, it has 5 Se at 2.46 to 2.76 Å and 1 As at 2.64 Å, where As had 3 Se at 2.39 to 2.45 Å, and lies 0.7 Å off the site, and one Se atom has moved 0.8 Å towards the defect's site. At a charge of −2, it has 2 As at 2.42 to 2.64 Å and 4 Se at 2.45 to 2.58 Å, where As had 3 Se at 2.39 to 2.45 Å, and lies 1.3 Å off the site, and one Se atom has moved 1.1 Å towards the defect's site. At a charge of −3, with one unpaired electron and 67% of the atoms' spin on one As, two Se and one Ir, it has 2 As at 2.38 to 2.56 Å and 4 Se at 2.43 to 2.63 Å, where As had 3 Se at 2.39 to 2.45 Å, and lies 1.3 Å off the site, and one Se atom has moved 1.1 Å towards the defect's site. At a charge of +1 the defect has the localised hole. 38% of its orbital is on one Ir, with 28% on one Se nearby. The Ir's 5 bonds to Se, of 2.46 to 2.76 Å, change by between −0.13 and +0.23 Å.", "At a charge of +2 it or the atoms near it can rearrange, but the best such structure that was found misses being stable by 0.01 eV where it comes nearest: it has 5 Se at 2.42 to 2.76 Å and 1 As at 2.51 Å, where As had 3 Se at 2.39 to 2.45 Å, and lies 0.9 Å off the site, and one Se atom has moved 1.6 Å off its site, and two Se have formed a bond of 2.51 Å.", "The atoms then rearrange, by 32.7 amu^½ Å in mass-weighted distance, and give 0.56 eV to phonons. An atom moves by 1.5 Å or more, even to the nearest copy of the final structure. Any error in HSE06's gap passes into these energies. So this capture's relaxation probably includes a step from one well to another, which one pair of parabolas doesn't describe, and no phonon energy, Huang–Rhys factor, barrier or width is given. That isn't among the levels above, since the state at a charge of −1 misses being stable by 0.09 eV where it comes nearest. In that state, with one unpaired electron and 72% of the atoms' spin on two Se, one Ir and one As, it has 5 Se at 2.48 to 2.70 Å and 1 As at 2.55 Å, where As had 3 Se at 2.39 to 2.45 Å, and lies 0.7 Å off the site, and one As atom has moved 0.8 Å towards the defect's site. This isn't the light of a transition within Ir's own d or f shells, which wasn't calculated. In our tests of an earlier version of this method in GaN, emission peaks were 0.15 to 0.9 eV too low, or 4 to 26% of its gap. In r²SCAN+rVV10 a larger supercell with four k-points makes the relaxation energy 43% lower. If the defect's level is nearly degenerate, those four can hide a real Jahn–Teller distortion, and that cell's value may itself be too low. Neither cell's value is known to be right. This capture's own is the first cell's, so it and the distance, Huang–Rhys factor, barrier and emission that go with it can't be trusted. The zero-phonon line doesn't depend on it.", "At a charge of −2 at least one starting structure didn't settle, or moved atoms too far out for this cell, and is left out. Where Ir has a partly filled d or f shell, its levels are less sure, since r²SCAN misplaces such a shell. That near the conduction-band bottom, and at so high a charge, (−2/−3) may not lie in the gap at all, given the error of the correction for the cell's size. The search stops at a charge of −3, though the defect may have room for more electrons. So a level may be missing, and the formation energy too high where the Fermi level is high. Runs beyond it were made, but some didn't settle or moved atoms too far out for this cell.", "At a charge of +4 and +3, where it isn't stable, the last carriers may be the band's own, which only so small a cell holds near the defect. The size correction reaches 1.8 eV in the first supercell, so the energy at a charge of +4 is less sure.", "The chemical potentials rest on energies at 0 K in r²SCAN+rVV10, by our DFT code, of the elements, the host and any competing phases, each relaxed within its symmetry and searched for lower magnetic states in small cells. Those phases were picked from lists of known and predicted crystals by earlier calculations and learned potentials' estimates, so one may have been missed. Unmeasured cells that seem to be only the host with a little of the guest weren't counted.", "The potentials depend on a compound of which our lists have no measured structure. If it isn't really so stable, the defect would usually cost less."], "on HSE06": ["Our DFT code then relaxed the perfect cell and eleven of the defect's structures in HSE06, on the same lattice but without dispersion forces. The perfect cell's atoms moved by up to 0.03 Å, which gained 0.11 eV, and the defect's structures were given the same moves beforehand. The valence-band top and the gap of 2.04 eV are HSE06's by our DFT code for the crystal's own cell, whose atoms were relaxed likewise, but on a k-mesh and with its symmetry kept. That widened the gap by 0.04 eV.", "At each structure's end our DFT code searched for a lower electronic state, with the net spin free. The atoms were held in that search, so it can miss a state that is lower only once they have moved. For the states that count it found none more than 0.03 eV lower.", "With r²SCAN+rVV10, VASP also relaxed the states that are stable or nearly so in a larger supercell, of 120 atoms whose images lie 15.7 Å apart, and corrected them likewise. That changed their energies by 0.00 eV at +2, −0.02 eV at +1, −0.02 eV at 0, +0.05 eV at −1, −0.17 eV at −2 and −0.06 eV at −3. In that cell they and the perfect crystal were last relaxed with four k-points in place of one, which by itself changed their energies by up to 0.05 eV, except that a state with a trapped or a widely spread carrier kept one, and takes that change from a state without it. HSE06 wasn't run in that cell, and its energies at those charges are given the same changes. A still larger cell might move a level by up to as much again, either way. Any other charge takes the change of the nearest one that was repeated without a trapped carrier, or of that one's earlier structure where the larger cell chose another. Where its own hole is spread and not trapped, that state takes the change of the one without it.", "As the Fermi level rises through the gap, the defect's charge goes from +2 to +1, then 0, then −2, then −3. (+2/+1) lies 0.15 eV above the valence-band top and 1.89 eV below the conduction-band bottom. (+1/0) lies 0.21 eV above the valence-band top and 1.83 eV below the conduction-band bottom. (0/−2) lies 1.49 eV above the valence-band top and 0.55 eV below the conduction-band bottom. It takes more than one electron at once (negative U), and there the charge −1 lies 0.15 eV higher. (−2/−3) lies 1.93 eV above the valence-band top and 0.10 eV below the conduction-band bottom.", "Counting from the valence-band top, the study from r²SCAN+rVV10's energies, in HSE06's gap of 2.00 eV on r²SCAN's structure, has (+1/0) at 0.27 eV; (0/−2) at 1.36 eV; (−2/−3) at 1.71 eV. That study's energy at a charge of +1 isn't plain r²SCAN's, whose self-interaction tends to spread a carrier. The trapped hole's energy is taken from its orbital, as calculated in the same structure without that carrier.", "At a charge of 0, it has 5 Se at 2.43 to 2.74 Å and 1 As at 2.66 Å, where As had 3 Se at 2.38 to 2.44 Å, and lies 0.7 Å off the site, and 2 Se atoms have moved 0.6 to 0.8 Å towards the defect's site. At a charge of +1, with one unpaired electron and 48% of the atoms' spin on one Se, it has 5 Se at 2.40 to 2.73 Å and 1 As at 2.59 Å, where As had 3 Se at 2.38 to 2.44 Å, and lies 0.8 Å off the site, and one Se atom has moved 1.2 Å off its site. At a charge of +2, it has 5 Se at 2.43 to 2.77 Å and 1 As at 2.50 Å, where As had 3 Se at 2.38 to 2.44 Å, and lies 0.9 Å off the site, and one Se atom has moved 1.6 Å off its site, and two Se have formed a bond of 2.44 Å. At a charge of −2, it has 2 As at 2.43 to 2.63 Å and 4 Se at 2.45 to 2.57 Å, where As had 3 Se at 2.38 to 2.44 Å, and lies 1.3 Å off the site, and one Se atom has moved 1.1 Å towards the defect's site. At a charge of −3, with one unpaired electron and 70% of the atoms' spin on two Se, one As and one Ir, it has 2 As at 2.39 to 2.56 Å and 4 Se at 2.42 to 2.58 Å, where As had 3 Se at 2.38 to 2.44 Å, and lies 1.3 Å off the site, and one Se atom has moved 1.1 Å towards the defect's site.", "At a charge of +4 it can rearrange, but the best such structure that was found misses being stable by 0.49 eV where it comes nearest: it has 5 Se at 2.45 to 2.57 Å and 1 As at 2.47 Å, where As had 3 Se at 2.38 to 2.44 Å, and lies 0.9 Å off the site, and one Se atom has moved 1.7 Å off its site, and two Se have formed a bond of 2.41 Å.", "The defect's own relaxation in HSE06 gained 0.20 eV at +4, 0.07 eV at +3, 0.06 eV at +2, 0.04 eV at +1, 0.04 eV at 0, 0.05 eV at −1, 0.05 eV at −2 and 0.05 eV at −3.", "The following capture's numbers are only for information, and aren't settled, since one of its two states isn't counted as stable. At a charge of −2 the defect can capture a hole from the valence-band top, which frees 1.34 eV. The atoms then rearrange, by 33.3 amu^½ Å in mass-weighted distance, and give 0.60 eV to phonons, so the emission peaks at 0.73 eV. An atom moves by 1.5 Å or more, even to the nearest copy of the final structure. Any error in HSE06's gap passes into these energies. So this capture's relaxation probably includes a step from one well to another, which one pair of parabolas doesn't describe, and no phonon energy, Huang–Rhys factor, barrier or width is given. This capture is at the level (−1/−2), 1.34 eV above the valence-band top and 0.70 eV below the conduction-band bottom. That isn't among the levels above, since the state at a charge of −1 misses being stable by 0.15 eV where it comes nearest. In that state, with one unpaired electron and 61% of the atoms' spin on one Se, one As and one Ir, it has 5 Se at 2.46 to 2.69 Å and 1 As at 2.56 Å, where As had 3 Se at 2.38 to 2.44 Å, and lies 0.7 Å off the site, and one As atom has moved 0.8 Å towards the defect's site.", "At a charge of −2 at least one starting structure didn't settle, or moved atoms too far out for this cell, and is left out. Where Ir has a partly filled d or f shell, its levels are less sure, since its starting structures and spins come from semilocal functionals, and a hybrid too can misplace such a shell. That near the valence-band top, and at so high a charge, (+2/+1) may not lie in the gap at all, given the error of the correction for the cell's size. That near the conduction-band bottom, and at so high a charge, (−2/−3) may not lie in the gap at all, given the error of the correction for the cell's size. The search stops at a charge of −3, though the defect may have room for more electrons. So a level may be missing where the Fermi level is high. Runs beyond it were made, but some didn't settle or moved atoms too far out for this cell.", "The charge +1 is stable by only 0.03 eV, which is within this method's error, so it may not be stable at all.", "The search can miss holes that are trapped on separate anions, and the hybrid was given a further start for them only where its notes say so, on one choice of atoms. So a state with several holes may lie lower than any here, by some tenths of an eV or more, which would move or add levels on the valence band's side."], "on DD-RSH-CAM": ["Our DFT code then relaxed the perfect cell and eleven of the defect's structures in DD-RSH-CAM, on the same lattice but without dispersion forces. The perfect cell's atoms moved by up to 0.03 Å, which gained 0.12 eV, and the defect's structures were given the same moves beforehand. The valence-band top and the gap of 2.16 eV are DD-RSH-CAM's by our DFT code for the crystal's own cell, whose atoms were relaxed likewise, but on a k-mesh and with its symmetry kept. That widened the gap by 0.04 eV. DD-RSH-CAM's share of exact exchange falls from 100% at short range to 11% at long range, which is the inverse of the crystal's electronic permittivity, and is half way between at 0.4 Å.", "At each structure's end our DFT code searched for a lower electronic state, with the net spin free. The atoms were held in that search, so it can miss a state that is lower only once they have moved. For the states that count it found none more than 0.03 eV lower.", "With r²SCAN+rVV10, VASP also relaxed the states that are stable or nearly so in a larger supercell, of 120 atoms whose images lie 15.7 Å apart, and corrected them likewise. That changed their energies by 0.00 eV at +2, −0.02 eV at +1, −0.02 eV at 0, +0.05 eV at −1, −0.17 eV at −2 and −0.06 eV at −3. In that cell they and the perfect crystal were last relaxed with four k-points in place of one, which by itself changed their energies by up to 0.05 eV, except that a state with a trapped or a widely spread carrier kept one, and takes that change from a state without it. DD-RSH-CAM wasn't run in that cell, and its energies at those charges are given the same changes. A still larger cell might move a level by up to as much again, either way. Any other charge takes the change of the nearest one that was repeated without a trapped carrier, or of that one's earlier structure where the larger cell chose another. Where its own hole is spread and not trapped, that state takes the change of the one without it.", "As the Fermi level rises through the gap, the defect's charge goes from +2 to +1, then 0, then −2, then −3. (+2/+1) lies 0.21 eV above the valence-band top and 1.95 eV below the conduction-band bottom. (+1/0) lies 0.26 eV above the valence-band top and 1.89 eV below the conduction-band bottom. (0/−2) lies 1.58 eV above the valence-band top and 0.57 eV below the conduction-band bottom. It takes more than one electron at once (negative U), and there the charge −1 lies 0.14 eV higher. (−2/−3) lies 2.01 eV above the valence-band top and 0.14 eV below the conduction-band bottom.", "Counting from the valence-band top, the study from r²SCAN+rVV10's energies, in HSE06's gap of 2.0 eV, has (+1/0) at 0.27 eV; (0/−2) at 1.36 eV; (−2/−3) at 1.71 eV. That puts (+1/0) 1.72 eV, (0/−2) 0.64 eV and (−2/−3) 0.28 eV below HSE06's conduction-band bottom. That study's energy at a charge of +1 isn't plain r²SCAN's, whose self-interaction tends to spread a carrier. The trapped hole's energy is taken from its orbital, as calculated in the same structure without that carrier.", "At a charge of 0, it has 5 Se at 2.42 to 2.76 Å and 1 As at 2.69 Å, where As had 3 Se at 2.38 to 2.44 Å, and lies 0.7 Å off the site, and 2 Se atoms have moved 0.6 to 0.8 Å towards the defect's site. At a charge of +1, with one unpaired electron and 48% of the atoms' spin on one Se, it has 5 Se at 2.41 to 2.74 Å and 1 As at 2.61 Å, where As had 3 Se at 2.38 to 2.44 Å, and lies 0.8 Å off the site, and one Se atom has moved 1.2 Å off its site. At a charge of +2, it has 5 Se at 2.43 to 2.78 Å and 1 As at 2.51 Å, where As had 3 Se at 2.38 to 2.44 Å, and lies 0.9 Å off the site, and one Se atom has moved 1.6 Å off its site, and two Se have formed a bond of 2.44 Å. At a charge of −2, it has 2 As at 2.44 to 2.64 Å and 4 Se at 2.45 to 2.56 Å, where As had 3 Se at 2.38 to 2.44 Å, and lies 1.3 Å off the site, and one Se atom has moved 1.1 Å towards the defect's site. At a charge of −3, with one unpaired electron and 71% of the atoms' spin on two Se, one As and one Ir, it has 2 As at 2.40 to 2.56 Å and 4 Se at 2.43 to 2.58 Å, where As had 3 Se at 2.38 to 2.44 Å, and lies 1.3 Å off the site, and one Se atom has moved 1.1 Å towards the defect's site.", "At a charge of +4 it can rearrange, but the best such structure that was found misses being stable by 0.33 eV where it comes nearest: it has 5 Se at 2.45 to 2.57 Å and 1 As at 2.48 Å, where As had 3 Se at 2.38 to 2.44 Å, and lies 1.0 Å off the site, and one Se atom has moved 1.7 Å off its site, and two Se have formed a bond of 2.40 Å.", "The defect's own relaxation in DD-RSH-CAM gained 0.21 eV at +4, 0.08 eV at +3, 0.07 eV at +2, 0.05 eV at +1, 0.05 eV at 0, 0.05 eV at −1, 0.06 eV at −2 and 0.06 eV at −3.", "The following capture's numbers are only for information, and aren't settled, since one of its two states isn't counted as stable. At a charge of −2 the defect can capture a hole from the valence-band top, which frees 1.44 eV. The atoms then rearrange, by 33.4 amu^½ Å in mass-weighted distance, and give 0.62 eV to phonons, so the emission peaks at 0.82 eV. An atom moves by 1.5 Å or more, even to the nearest copy of the final structure. Any error in DD-RSH-CAM's gap passes into these energies. So this capture's relaxation probably includes a step from one well to another, which one pair of parabolas doesn't describe, and no phonon energy, Huang–Rhys factor, barrier or width is given. This capture is at the level (−1/−2), 1.44 eV above the valence-band top and 0.72 eV below the conduction-band bottom. That isn't among the levels above, since the state at a charge of −1 misses being stable by 0.14 eV where it comes nearest. In that state, with one unpaired electron and 62% of the atoms' spin on one Se, one As and one Ir, it has 5 Se at 2.46 to 2.70 Å and 1 As at 2.57 Å, where As had 3 Se at 2.38 to 2.44 Å, and lies 0.7 Å off the site, and 2 Se atoms have moved 0.7 to 0.8 Å towards the defect's site.", "At a charge of −2 at least one starting structure didn't settle, or moved atoms too far out for this cell, and is left out. Where Ir has a partly filled d or f shell, its levels are less sure, since its starting structures and spins come from semilocal functionals, and a hybrid too can misplace such a shell. That near the valence-band top, and at so high a charge, (+2/+1) may not lie in the gap at all, given the error of the correction for the cell's size. That near the conduction-band bottom, and at so high a charge, (−2/−3) may not lie in the gap at all, given the error of the correction for the cell's size. The search stops at a charge of −3, though the defect may have room for more electrons. So a level may be missing where the Fermi level is high. Runs beyond it were made, but some didn't settle or moved atoms too far out for this cell.", "The charge +1 is stable by only 0.03 eV, which is within this method's error, so it may not be stable at all.", "The search can miss holes that are trapped on separate anions, and the hybrid was given a further start for them only where its notes say so, on one choice of atoms. So a state with several holes may lie lower than any here, by some tenths of an eV or more, which would move or add levels on the valence band's side."]}, "run_times": ["HSE06 single point, with a search for lower states, in our DFT code, 2 runs (60 atoms): 424 to 460 s each on 8 vCPUs (AMD EPYC, Intel Xeon).", "HSE06 relaxation, with a search for lower states, in our DFT code, 13 runs (60 atoms): 377 to 3,667 s each on 8 vCPUs (AMD EPYC, Intel Xeon).", "HSE06 band edges of the host in our DFT code, 2 runs (20 atoms): 47 to 55 s each on 16 vCPUs (AMD EPYC, Intel Xeon).", "HSE06 relaxation of the host's own cell in our DFT code (20 atoms): 133 s on 8 vCPUs (Intel Xeon).", "DD-RSH-CAM single point, with a search for lower states, in our DFT code, 2 runs (60 atoms): 515 to 677 s each on 8 vCPUs (AMD EPYC, Intel Xeon).", "DD-RSH-CAM relaxation, with a search for lower states, in our DFT code, 13 runs (60 atoms): 566 to 5,060 s each on 8 vCPUs (AMD EPYC, Intel Xeon).", "DD-RSH-CAM band edges of the host in our DFT code, 2 runs (20 atoms): 36 to 51 s each on 16 vCPUs (AMD EPYC).", "DD-RSH-CAM relaxation of the host's own cell in our DFT code (20 atoms): 84 s on 8 vCPUs (AMD EPYC).", "HSE06 single point of a reference in our DFT code, 2 runs (1 to 2 atoms): 16 to 73 s each on 8 vCPUs (AMD EPYC, Intel Xeon).", "r²SCAN+rVV10 single point, with a search for lower states, in our DFT code, 5 runs (60 atoms): 78 to 267 s each on 8 vCPUs (AMD EPYC, Intel Xeon).", "r²SCAN+rVV10 single point of a reference in our DFT code, 2 runs (1 to 2 atoms): 6 to 10 s each on 8 vCPUs (AMD EPYC, Intel Xeon).", "G₀W₀ of the host in our DFT code (20 atoms): 173 s on 16 vCPUs (Intel Xeon).", "G₀W₀ of a doped supercell in our DFT code, 2 runs (60 atoms): 101 to 115 s each on 16 vCPUs (AMD EPYC)."]}